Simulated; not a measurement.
{"formula": "RbAg2VCl8", "space_group": "P-1", "property": "band gap", "method": {"name": "HSE06, without phonons or spin–orbit coupling", "program": "dft", "known_error": "In our tests on 44 magnetic insulators of 3d metals, HSE06 missed the measured gap, mostly an edge of absorption, by 0.7 eV on average, and was usually too wide."}, "notes": ["Whether the gap is direct is judged in the zone of the magnetic cell, which is twice as large as the crystal's primitive cell and folds its bands.", "HSE06 can hold up moments and open a false gap in a compound that is really a metal, as many with one d electron or a mixed valence are.", "The remaining notes are on the crystal's structure and ground state.", "r²SCAN+rVV10 can choose the wrong magnetic order, or give one to a crystal that really has none."], "caution": "The crystal's structure or ground state is in some doubt; see the notes after the results.", "structure": {"cell": {"a": 6.351, "b": 6.135, "c": 7.743, "alpha": 76.53, "beta": 86.04, "gamma": 87.57}, "sites": [["Rb", "1a", 0, 0, 0], ["Ag", "2i", 0.4672, 0.509, 0.7639], ["V", "1g", 0, 0.5, 0.5], ["Cl", "2i", 0.0147, 0.5558, 0.7857], ["Cl", "2i", 0.1746, 0.8178, 0.3934], ["Cl", "2i", 0.3229, 0.2905, 0.5372], ["Cl", "2i", 0.493, 0.2119, 0.0561]], "relaxed_in": "r²SCAN+rVV10", "starting_structure": "a calculated one from the Alexandria database"}, "values": {"band_gap_eV": 0.66, "gap_type": "indirect", "least_direct_gap_eV": 0.71}, "ground_state": {"method": "r²SCAN+rVV10", "program": "dft", "energy_above_hull_meV_per_atom": 50, "band_gap_eV": 0.23, "magnetic_order": "antiferromagnetic"}, "notes_on_the_results": {"notes": ["The remaining notes are on the crystal's structure and ground state.", "The crystal's relaxation moved far from the starting structure."]}, "run_times": {"this_property": ["HSE06 single point with band energies, 4 runs (24 atoms, 18 k-points, spin-polarised): from 1.7 min (bands at 15 k-points) to 1.8 min (bands at 10 k-points) on 32 vCPUs (Intel Xeon), summing to 7.0 min.", "PBEsol+U single point, 6 runs (24 atoms, 6 k-points, spin-polarised): 20 to 21 s each on 4 vCPUs (Intel Xeon), summing to 2.1 min.", "PBEsol+U search for the lowest filling of the orbitals (24 atoms, 6 k-points, spin-polarised, light settings): 2.7 min on 4 vCPUs (Intel Xeon).", "Together these used 4.0 vCPU-hours."]}}